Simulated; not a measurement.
{"material": "amorphous B₂Ba₂O₅ on GaN", "family": "amorphous insulators on GaN and silicon carbide", "design": {"channel": "GaN", "host": "Ba", "guest": "B", "share": 0.5, "nitrogen": 0}, "what": "one periodic stack of amorphous B₂Ba₂O₅ and GaN(0001), with two interfaces", "formula": "Ba26Ga120B26H18N120O74", "method": "Quenched from the melt with the learned potential PET-MAD, and partly relaxed in r²SCAN with the channel's inner planes held. The barriers use this stack's line-up, HSE06 edges for the channel, and dielectric-dependent PBE0 edges for the vibrating glass. The channel is two mirrored halves, whose backs are capped with hydrogen and face each other across a gap.", "check_against_measurements": {"summary": "Barriers for holes were compared with 18 photoemission values from three groups, mostly of simple oxides on GaN. A change of insulator within one group's values was 0.63 eV off, against 1.03 eV for predicting no change, but among the metal oxides alone it was hardly better than predicting no change. Barriers for electrons failed the same check (1.6 eV off, no better than no change), and oxynitrides, the interface's own dipole and the other properties are unchecked.", "properties": {"barrier for holes": {"bar": "missed, with an error in a change of 0.63 eV, where 0.5 was allowed and predicting no change gives 1.03", "least_change_taken_as_resolved": "0.65 eV"}}, "failed": {"barrier for electrons": "an error in a change of 1.63 eV, against a bar of 0.50 and 1.60 for predicting no change"}}, "known_limit": "Against 12 measured cases on GaN and SiC, ten of this method's conduction edges were within about 0.8 eV, as often high as low. MgO's was about 3 eV too low, and that of an oxide of Al and Ti 1.5 eV too high. So a change in the barrier for electrons between insulators was no better than predicting none.", "caveats": ["By our own rule, a cell is partly crystallised if its cations' strongest Bragg peak is over half a perfect crystal's. Glassy ones have 0.15 to 0.4 of it, and some lie between.", "The hybrid's gaps of these glasses can miss those of real films by about 2 eV either way. Silica's is 9.9 eV against a measured 8.9 (Afanas'ev and Stesmans, 2000), and MgO's barriers on GaN are 2.3 eV for holes and 0.1 for electrons, against a measured 1.2 and 2.8 (Supardan and colleagues, 2019)."], "quench_ps": 13.8, "partly_crystallised": false, "strongest_bragg_peak_of_the_cations": 0.166, "barriers_ev": {"electrons": 1.863, "holes": 0.936}, "r2scan_gap_at_one_k_point_ev": 1.919, "largest_force_left_ev_angstrom": 0.647, "structure_from_learned_potential": {"lattice_angstrom": [[9.567, 5.524, 0.0], [-9.567, 5.524, 0.0], [0.0, 0.0, 51.592]], "sites_fractional": [["Ga", 0.0077, 0.5097, 0.5446], ["Ga", 0.1681, 0.8371, 0.5434], ["Ga", 0.0004, 0.0164, 0.5426], ["Ga", 0.1553, 0.3214, 0.5417], ["Ga", 0.3281, 0.6621, 0.5442], ["Ga", 0.342, 0.1655, 0.5421], ["Ga", 0.4877, 0.4867, 0.5449], ["Ga", 0.6682, 0.8328, 0.5449], ["Ga", 0.5006, 0.9966, 0.5451], ["Ga", 0.675, 0.3399, 0.544], ["Ga", 0.8288, 0.6655, 0.5436], ["Ga", 0.8506, 0.1665, 0.5422], ["N", 0.1687, 0.6729, 0.5309], ["N", 0.3377, 0.9981, 0.5299], ["N", 0.1765, 0.1673, 0.5302], ["N", 0.3242, 0.4934, 0.5313], ["N", 0.4982, 0.8294, 0.5327], ["N", 0.5061, 0.3314, 0.5309], ["N", 0.6582, 0.6596, 0.5322], ["N", 0.8295, 0.9955, 0.5292], ["N", 0.6748, 0.1666, 0.5347], ["N", 0.8407, 0.5048, 0.5312], ["N", 0.998, 0.8403, 0.5338], ["N", 0.0008, 0.3421, 0.5305], ["Ga", 0.1671, 0.6674, 0.4934], ["Ga", 0.334, 0.9994, 0.493], ["Ga", 0.1684, 0.1667, 0.4926], ["Ga", 0.3328, 0.4997, 0.4936], ["Ga", 0.4997, 0.8328, 0.4943], ["Ga", 0.5009, 0.3337, 0.4934], ["Ga", 0.665, 0.6657, 0.4942], ["Ga", 0.8321, 0.9986, 0.4923], ["Ga", 0.6671, 0.1663, 0.4944], ["Ga", 0.8347, 0.5006, 0.4935], ["Ga", 0.9997, 0.8341, 0.4942], ["Ga", 0.0002, 0.3354, 0.4928], ["N", 0.0, 0.5, 0.4811], ["N", 0.1667, 0.8333, 0.4811], ["N", 0.0, 0.0, 0.4811], ["N", 0.1667, 0.3333, 0.4811], ["N", 0.3333, 0.6667, 0.4811], ["N", 0.3333, 0.1667, 0.4811], ["N", 0.5, 0.5, 0.4811], ["N", 0.6667, 0.8333, 0.4811], ["N", 0.5, 0.0, 0.4811], ["N", 0.6667, 0.3333, 0.4811], ["N", 0.8333, 0.6667, 0.4811], ["N", 0.8333, 0.1667, 0.4811], ["Ga", 0.0, 0.5, 0.4432], ["Ga", 0.1667, 0.8333, 0.4432], ["Ga", 0.0, 0.0, 0.4432], ["Ga", 0.1667, 0.3333, 0.4432], ["Ga", 0.3333, 0.6667, 0.4432], ["Ga", 0.3333, 0.1667, 0.4432], ["Ga", 0.5, 0.5, 0.4432], ["Ga", 0.6667, 0.8333, 0.4432], ["Ga", 0.5, 0.0, 0.4432], ["Ga", 0.6667, 0.3333, 0.4432], ["Ga", 0.8333, 0.6667, 0.4432], ["Ga", 0.8333, 0.1667, 0.4432], ["N", 0.1667, 0.6667, 0.4307], ["N", 0.3333, 1.0, 0.4307], ["N", 0.1667, 0.1667, 0.4307], ["N", 0.3333, 0.5, 0.4307], ["N", 0.5, 0.8333, 0.4307], ["N", 0.5, 0.3333, 0.4307], ["N", 0.6667, 0.6667, 0.4307], ["N", 0.8333, 1.0, 0.4307], ["N", 0.6667, 0.1667, 0.4307], ["N", 0.8333, 0.5, 0.4307], ["N", 0.0, 0.8333, 0.4307], ["N", 1.0, 0.3333, 0.4307], ["Ga", 0.1667, 0.6667, 0.3928], ["Ga", 0.3333, 1.0, 0.3928], ["Ga", 0.1667, 0.1667, 0.3928], ["Ga", 0.3333, 0.5, 0.3928], ["Ga", 0.5, 0.8333, 0.3928], ["Ga", 0.5, 0.3333, 0.3928], ["Ga", 0.6667, 0.6667, 0.3928], ["Ga", 0.8333, 1.0, 0.3928], ["Ga", 0.6667, 0.1667, 0.3928], ["Ga", 0.8333, 0.5, 0.3928], ["Ga", 0.0, 0.8333, 0.3928], ["Ga", 1.0, 0.3333, 0.3928], ["N", 0.0, 0.5, 0.3804], ["N", 0.1667, 0.8333, 0.3804], ["N", 0.0, 0.0, 0.3804], ["N", 0.1667, 0.3333, 0.3804], ["N", 0.3333, 0.6667, 0.3804], ["N", 0.3333, 0.1667, 0.3804], ["N", 0.5, 0.5, 0.3804], ["N", 0.6667, 0.8333, 0.3804], ["N", 0.5, 0.0, 0.3804], ["N", 0.6667, 0.3333, 0.3804], ["N", 0.8333, 0.6667, 0.3804], ["N", 0.8333, 0.1667, 0.3804], ["Ga", 0.0, 0.5, 0.3425], ["Ga", 0.1667, 0.8333, 0.3425], ["Ga", 0.0, 0.0, 0.3425], ["Ga", 0.1667, 0.3333, 0.3425], ["Ga", 0.3333, 0.6667, 0.3425], ["Ga", 0.3333, 0.1667, 0.3425], ["Ga", 0.5, 0.5, 0.3425], ["Ga", 0.6667, 0.8333, 0.3425], ["Ga", 0.5, 0.0, 0.3425], ["Ga", 0.6667, 0.3333, 0.3425], ["Ga", 0.8333, 0.6667, 0.3425], ["Ga", 0.8333, 0.1667, 0.3425], ["N", 0.1667, 0.6667, 0.3301], ["N", 0.3333, 1.0, 0.3301], ["N", 0.1667, 0.1667, 0.3301], ["N", 0.3333, 0.5, 0.3301], ["N", 0.5, 0.8333, 0.3301], ["N", 0.5, 0.3333, 0.3301], ["N", 0.6667, 0.6667, 0.3301], ["N", 0.8333, 1.0, 0.3301], ["N", 0.6667, 0.1667, 0.3301], ["N", 0.8333, 0.5, 0.3301], ["N", 0.0, 0.8333, 0.3301], ["N", 1.0, 0.3333, 0.3301], ["H", 0.3333, 1.0, 0.3103], ["H", 0.1667, 0.1667, 0.3103], ["H", 0.3333, 0.5, 0.3103], ["H", 0.5, 0.8333, 0.3103], ["H", 0.6667, 0.6667, 0.3103], ["H", 0.6667, 0.1667, 0.3103], ["H", 0.8333, 0.5, 0.3103], ["H", 0.0, 0.8333, 0.3103], ["H", 1.0, 0.3333, 0.3103], ["Ga", 0.0043, 0.5066, 0.9999], ["Ga", 0.1679, 0.8317, 0.001], ["Ga", 0.993, 0.9927, 0.9962], ["Ga", 0.1635, 0.3281, 0.0001], ["Ga", 0.3401, 0.6711, 0.0082], ["Ga", 0.3346, 0.1678, 1.0], ["Ga", 0.5026, 0.4944, 0.0014], ["Ga", 0.6747, 0.8283, 0.9968], ["Ga", 0.5057, 0.0012, 0.0006], ["Ga", 0.671, 0.3369, 0.9999], ["Ga", 0.8348, 0.6865, 0.9999], ["Ga", 0.8335, 0.1674, 0.9969], ["N", 0.171, 0.6678, 0.0137], ["N", 0.3357, 0.0001, 0.0114], ["N", 0.1672, 0.1647, 0.0122], ["N", 0.3338, 0.4984, 0.0114], ["N", 0.5071, 0.8363, 0.0138], ["N", 0.5016, 0.3302, 0.0139], ["N", 0.6591, 0.6615, 0.0134], ["N", 0.8328, 0.0027, 0.0112], ["N", 0.6701, 0.1705, 0.0118], ["N", 0.8367, 0.5107, 0.0105], ["N", 0.0087, 0.8393, 0.0132], ["N", 0.9999, 0.3369, 0.0114], ["Ga", 0.1651, 0.6668, 0.0516], ["Ga", 0.3337, 0.0005, 0.0499], ["Ga", 0.1661, 0.1648, 0.0497], ["Ga", 0.3332, 0.4972, 0.051], ["Ga", 0.5042, 0.8363, 0.0512], ["Ga", 0.5002, 0.3322, 0.0509], ["Ga", 0.6659, 0.667, 0.0505], ["Ga", 0.8338, 0.0006, 0.0489], ["Ga", 0.6683, 0.1676, 0.0498], ["Ga", 0.8333, 0.502, 0.0495], ["Ga", 0.0009, 0.8353, 0.0504], ["Ga", 0.999, 0.3328, 0.0495], ["N", 0.0, 0.5, 0.0627], ["N", 0.1667, 0.8333, 0.0627], ["N", 0.0, 0.0, 0.0627], ["N", 0.1667, 0.3333, 0.0627], ["N", 0.3333, 0.6667, 0.0627], ["N", 0.3333, 0.1667, 0.0627], ["N", 0.5, 0.5, 0.0627], ["N", 0.6667, 0.8333, 0.0627], ["N", 0.5, 0.0, 0.0627], ["N", 0.6667, 0.3333, 0.0627], ["N", 0.8333, 0.6667, 0.0627], ["N", 0.8333, 0.1667, 0.0627], ["Ga", 0.0, 0.5, 0.1007], ["Ga", 0.1667, 0.8333, 0.1007], ["Ga", 0.0, 0.0, 0.1007], ["Ga", 0.1667, 0.3333, 0.1007], ["Ga", 0.3333, 0.6667, 0.1007], ["Ga", 0.3333, 0.1667, 0.1007], ["Ga", 0.5, 0.5, 0.1007], ["Ga", 0.6667, 0.8333, 0.1007], ["Ga", 0.5, 0.0, 0.1007], ["Ga", 0.6667, 0.3333, 0.1007], ["Ga", 0.8333, 0.6667, 0.1007], ["Ga", 0.8333, 0.1667, 0.1007], ["N", 0.1667, 0.6667, 0.1131], ["N", 0.3333, 1.0, 0.1131], ["N", 0.1667, 0.1667, 0.1131], ["N", 0.3333, 0.5, 0.1131], ["N", 0.5, 0.8333, 0.1131], ["N", 0.5, 0.3333, 0.1131], ["N", 0.6667, 0.6667, 0.1131], ["N", 0.8333, 1.0, 0.1131], ["N", 0.6667, 0.1667, 0.1131], ["N", 0.8333, 0.5, 0.1131], ["N", 0.0, 0.8333, 0.1131], ["N", 1.0, 0.3333, 0.1131], ["Ga", 0.1667, 0.6667, 0.151], ["Ga", 0.3333, 1.0, 0.151], ["Ga", 0.1667, 0.1667, 0.151], ["Ga", 0.3333, 0.5, 0.151], ["Ga", 0.5, 0.8333, 0.151], ["Ga", 0.5, 0.3333, 0.151], ["Ga", 0.6667, 0.6667, 0.151], ["Ga", 0.8333, 1.0, 0.151], ["Ga", 0.6667, 0.1667, 0.151], ["Ga", 0.8333, 0.5, 0.151], ["Ga", 0.0, 0.8333, 0.151], ["Ga", 1.0, 0.3333, 0.151], ["N", 0.0, 0.5, 0.1634], ["N", 0.1667, 0.8333, 0.1634], ["N", 0.0, 0.0, 0.1634], ["N", 0.1667, 0.3333, 0.1634], ["N", 0.3333, 0.6667, 0.1634], ["N", 0.3333, 0.1667, 0.1634], ["N", 0.5, 0.5, 0.1634], ["N", 0.6667, 0.8333, 0.1634], ["N", 0.5, 0.0, 0.1634], ["N", 0.6667, 0.3333, 0.1634], ["N", 0.8333, 0.6667, 0.1634], ["N", 0.8333, 0.1667, 0.1634], ["Ga", 0.0, 0.5, 0.2014], ["Ga", 0.1667, 0.8333, 0.2014], ["Ga", 0.0, 0.0, 0.2014], ["Ga", 0.1667, 0.3333, 0.2014], ["Ga", 0.3333, 0.6667, 0.2014], ["Ga", 0.3333, 0.1667, 0.2014], ["Ga", 0.5, 0.5, 0.2014], ["Ga", 0.6667, 0.8333, 0.2014], ["Ga", 0.5, 0.0, 0.2014], ["Ga", 0.6667, 0.3333, 0.2014], ["Ga", 0.8333, 0.6667, 0.2014], ["Ga", 0.8333, 0.1667, 0.2014], ["N", 0.1667, 0.6667, 0.2138], ["N", 0.3333, 1.0, 0.2138], ["N", 0.1667, 0.1667, 0.2138], ["N", 0.3333, 0.5, 0.2138], ["N", 0.5, 0.8333, 0.2138], ["N", 0.5, 0.3333, 0.2138], ["N", 0.6667, 0.6667, 0.2138], ["N", 0.8333, 1.0, 0.2138], ["N", 0.6667, 0.1667, 0.2138], ["N", 0.8333, 0.5, 0.2138], ["N", 0.0, 0.8333, 0.2138], ["N", 1.0, 0.3333, 0.2138], ["H", 0.3333, 1.0, 0.2335], ["H", 0.1667, 0.1667, 0.2335], ["H", 0.3333, 0.5, 0.2335], ["H", 0.5, 0.8333, 0.2335], ["H", 0.6667, 0.6667, 0.2335], ["H", 0.6667, 0.1667, 0.2335], ["H", 0.8333, 0.5, 0.2335], ["H", 0.0, 0.8333, 0.2335], ["H", 1.0, 0.3333, 0.2335], ["O", 0.4326, 0.4361, 0.578], ["O", 0.5143, 0.6972, 0.6602], ["O", 0.5595, 0.1228, 0.7573], ["O", 0.6708, 0.3261, 0.6651], ["O", 0.298, 0.066, 0.8381], ["B", 0.177, 0.5887, 0.5927], ["O", 0.5621, 0.5719, 0.7355], ["O", 0.3285, 0.1177, 0.5774], ["O", 0.0537, 0.6754, 0.9261], ["O", 0.0139, 0.5253, 0.7419], ["O", 0.8941, 0.3385, 0.6696], ["B", 0.213, 0.0195, 0.8605], ["O", 0.0478, 0.5338, 0.5801], ["O", 0.1962, 0.4944, 0.9], ["B", 0.6127, 0.4993, 0.7515], ["O", 0.3021, 0.4403, 0.7395], ["Ba", 0.6371, 0.5481, 0.6703], ["B", 0.4247, 0.4562, 0.7429], ["B", 0.0962, 0.202, 0.951], ["O", 0.5442, 0.6703, 0.871], ["B", 0.233, 0.0137, 0.6525], ["O", 0.396, 0.348, 0.6901], ["O", 0.0942, 0.9493, 0.7233], ["O", 0.0295, 0.5465, 0.9645], ["O", 0.7186, 0.0742, 0.7339], ["O", 0.1871, 0.6699, 0.8703], ["Ba", 0.3145, 0.9756, 0.9313], ["O", 0.9053, 0.6372, 0.8339], ["B", 0.6549, 0.7157, 0.8839], ["Ba", 0.3549, 0.8203, 0.647], ["O", 0.7589, 0.8225, 0.6483], ["O", 0.2008, 0.8669, 0.5793], ["Ba", 0.911, 0.3546, 0.9287], ["B", 0.0373, 0.5862, 0.7635], ["O", 0.1836, 0.3355, 0.8345], ["Ba", 0.0579, 0.7041, 0.7017], ["Ba", 0.8289, 0.0534, 0.614], ["O", 0.478, 0.9704, 0.7209], ["O", 0.0766, 0.9858, 0.856], ["B", 0.8344, 0.2304, 0.8611], ["O", 0.4553, 0.9972, 0.5807], ["O", 0.1789, 0.5997, 0.6192], ["O", 0.691, 0.3788, 0.5792], ["Ba", 0.3353, 0.8985, 0.7823], ["Ba", 0.1009, 0.0937, 0.8073], ["O", 0.5053, 0.4552, 0.9655], ["O", 0.0036, 0.2538, 0.6972], ["O", 0.9244, 0.2905, 0.7921], ["Ba", 0.09, 0.5041, 0.8264], ["Ba", 0.8191, 0.9552, 0.937], ["B", 0.1916, 0.5851, 0.8859], ["B", 0.6318, 0.8179, 0.6512], ["B", 0.8853, 0.2327, 0.6856], ["B", 0.8102, 0.4036, 0.6668], ["O", 0.7839, 0.0998, 0.8711], ["Ba", 0.0279, 0.2821, 0.7465], ["O", 0.0048, 0.1676, 0.5667], ["O", 0.476, 0.7754, 0.7679], ["O", 0.5775, 0.7087, 0.802], ["B", 0.4656, 0.7185, 0.7923], ["O", 0.4005, 0.3386, 0.6441], ["O", 0.0553, 0.074, 0.9628], ["B", 0.3605, 0.2754, 0.6678], ["O", 0.4923, 0.9659, 0.9655], ["O", 0.7651, 0.7617, 0.8971], ["O", 0.418, 0.796, 0.9326], ["B", 0.4365, 0.1425, 0.8282], ["O", 0.8309, 0.8135, 0.9755], ["O", 0.0643, 0.2037, 0.9257], ["O", 0.2125, 0.03, 0.7638], ["B", 0.5814, 0.0544, 0.7378], ["B", 0.512, 0.332, 0.9637], ["B", 0.3268, 0.9913, 0.5807], ["O", 0.355, 0.6867, 0.8088], ["O", 0.7354, 0.5363, 0.7602], ["B", 0.8659, 0.194, 0.8115], ["O", 0.3884, 0.2036, 0.9641], ["Ba", 0.6084, 0.9246, 0.8375], ["O", 0.9198, 0.8144, 0.8015], ["O", 0.8835, 0.5473, 0.6657], ["O", 0.4923, 0.2813, 0.8243], ["Ba", 0.3753, 0.1432, 0.7218], ["O", 0.0071, 0.0434, 0.7561], ["O", 0.1424, 0.7995, 0.9655], ["O", 0.8324, 0.1648, 0.9619], ["O", 0.5737, 0.7969, 0.9642], ["O", 0.1689, 0.33, 0.9641], ["O", 0.7236, 0.8934, 0.7092], ["Ba", 0.9999, 0.7488, 0.882], ["Ba", 0.4383, 0.717, 0.7157], ["Ba", 0.5549, 0.2333, 0.6207], ["O", 0.302, 0.0333, 0.63], ["Ba", 0.1794, 0.433, 0.6626], ["O", 0.6399, 0.3395, 0.9641], ["B", 0.1011, 0.0032, 0.7478], ["O", 0.7043, 0.5115, 0.6166], ["O", 0.6115, 0.9201, 0.6402], ["B", 0.0733, 0.674, 0.9518], ["Ba", 0.0719, 0.2059, 0.8761], ["O", 0.6993, 0.8638, 0.579], ["O", 0.3019, 0.6323, 0.5796], ["Ba", 0.5458, 0.6498, 0.6049], ["O", 0.239, 0.6665, 0.6855], ["B", 0.9127, 0.7246, 0.8172], ["B", 0.7328, 0.0175, 0.7101], ["Ba", 0.3725, 0.5446, 0.937], ["Ba", 0.226, 0.2351, 0.6056], ["O", 0.0458, 0.1747, 0.6399], ["B", 0.7312, 0.5064, 0.5911], ["O", 0.254, 0.0009, 0.884], ["O", 0.477, 0.3773, 0.7563], ["Ba", 0.6848, 0.3141, 0.7911], ["O", 0.8404, 0.0614, 0.811], ["O", 0.8235, 0.2467, 0.8333], ["O", 0.2755, 0.1259, 0.6706], ["O", 0.8109, 0.635, 0.579], ["O", 0.9147, 0.349, 0.8746], ["O", 0.0715, 0.6497, 0.7847], ["B", 0.494, 0.8535, 0.9542], ["Ba", 0.9738, 0.0048, 0.6797], ["Ba", 0.9934, 0.6969, 0.6203], ["Ba", 0.4377, 0.4821, 0.83], ["Ba", 0.7525, 0.8359, 0.7643], ["O", 0.7641, 0.1051, 0.6882], ["O", 0.4954, 0.0673, 0.8193], ["O", 0.1267, 0.886, 0.6603]]}, "structure_after_r2scan": {"lattice_angstrom": [[9.567, 5.524, 0.0], [-9.567, 5.524, 0.0], [0.0, 0.0, 51.592]], "sites_fractional": [["Ga", 0.005, 0.5073, 0.5445], ["Ga", 0.1661, 0.8361, 0.5438], ["Ga", 0.999, 0.0156, 0.5429], ["Ga", 0.1548, 0.3214, 0.5419], ["Ga", 0.3253, 0.6607, 0.5447], ["Ga", 0.3395, 0.165, 0.5424], ["Ga", 0.4868, 0.4872, 0.545], ["Ga", 0.6676, 0.8338, 0.5451], ["Ga", 0.4978, 0.9959, 0.5456], ["Ga", 0.6722, 0.338, 0.5447], ["Ga", 0.8261, 0.6633, 0.544], ["Ga", 0.8491, 0.1655, 0.5423], ["N", 0.1666, 0.6719, 0.5311], ["N", 0.3356, 0.9974, 0.5301], ["N", 0.1745, 0.1668, 0.5302], ["N", 0.3231, 0.4938, 0.5314], ["N", 0.496, 0.8291, 0.533], ["N", 0.5044, 0.3308, 0.5311], ["N", 0.6576, 0.6603, 0.5323], ["N", 0.829, 0.9954, 0.5291], ["N", 0.6727, 0.1655, 0.5349], ["N", 0.8378, 0.5027, 0.5314], ["N", 0.996, 0.8385, 0.534], ["N", 0.9997, 0.3405, 0.5304], ["Ga", 0.1671, 0.6674, 0.4936], ["Ga", 0.3338, 0.9994, 0.4932], ["Ga", 0.1682, 0.1668, 0.4927], ["Ga", 0.3325, 0.4998, 0.4938], ["Ga", 0.4993, 0.8327, 0.4946], ["Ga", 0.5008, 0.3336, 0.4936], ["Ga", 0.6648, 0.6658, 0.4944], ["Ga", 0.8321, 0.9986, 0.4924], ["Ga", 0.6669, 0.1662, 0.4947], ["Ga", 0.8343, 0.5003, 0.4938], ["Ga", 0.9993, 0.8339, 0.4944], ["Ga", 0.0002, 0.3352, 0.4929], ["N", 0.0, 0.5, 0.4811], ["N", 0.1667, 0.8333, 0.4811], ["N", 0.0, 0.0, 0.4811], ["N", 0.1667, 0.3333, 0.4811], ["N", 0.3333, 0.6667, 0.4811], ["N", 0.3333, 0.1667, 0.4811], ["N", 0.5, 0.5, 0.4811], ["N", 0.6667, 0.8333, 0.4811], ["N", 0.5, 0.0, 0.4811], ["N", 0.6667, 0.3333, 0.4811], ["N", 0.8333, 0.6667, 0.4811], ["N", 0.8333, 0.1667, 0.4811], ["Ga", 0.0, 0.5, 0.4432], ["Ga", 0.1667, 0.8333, 0.4432], ["Ga", 0.0, 0.0, 0.4432], ["Ga", 0.1667, 0.3333, 0.4432], ["Ga", 0.3333, 0.6667, 0.4432], ["Ga", 0.3333, 0.1667, 0.4432], ["Ga", 0.5, 0.5, 0.4432], ["Ga", 0.6667, 0.8333, 0.4432], ["Ga", 0.5, 0.0, 0.4432], ["Ga", 0.6667, 0.3333, 0.4432], ["Ga", 0.8333, 0.6667, 0.4432], ["Ga", 0.8333, 0.1667, 0.4432], ["N", 0.1667, 0.6667, 0.4307], ["N", 0.3333, 1.0, 0.4307], ["N", 0.1667, 0.1667, 0.4307], ["N", 0.3333, 0.5, 0.4307], ["N", 0.5, 0.8333, 0.4307], ["N", 0.5, 0.3333, 0.4307], ["N", 0.6667, 0.6667, 0.4307], ["N", 0.8333, 1.0, 0.4307], ["N", 0.6667, 0.1667, 0.4307], ["N", 0.8333, 0.5, 0.4307], ["N", 0.0, 0.8333, 0.4307], ["N", 1.0, 0.3333, 0.4307], ["Ga", 0.1667, 0.6667, 0.3928], ["Ga", 0.3333, 1.0, 0.3928], ["Ga", 0.1667, 0.1667, 0.3928], ["Ga", 0.3333, 0.5, 0.3928], ["Ga", 0.5, 0.8333, 0.3928], ["Ga", 0.5, 0.3333, 0.3928], ["Ga", 0.6667, 0.6667, 0.3928], ["Ga", 0.8333, 1.0, 0.3928], ["Ga", 0.6667, 0.1667, 0.3928], ["Ga", 0.8333, 0.5, 0.3928], ["Ga", 0.0, 0.8333, 0.3928], ["Ga", 1.0, 0.3333, 0.3928], ["N", 0.0, 0.5, 0.3804], ["N", 0.1667, 0.8333, 0.3804], ["N", 0.0, 0.0, 0.3804], ["N", 0.1667, 0.3333, 0.3804], ["N", 0.3333, 0.6667, 0.3804], ["N", 0.3333, 0.1667, 0.3804], ["N", 0.5, 0.5, 0.3804], ["N", 0.6667, 0.8333, 0.3804], ["N", 0.5, 0.0, 0.3804], ["N", 0.6667, 0.3333, 0.3804], ["N", 0.8333, 0.6667, 0.3804], ["N", 0.8333, 0.1667, 0.3804], ["Ga", 0.0, 0.5, 0.3425], ["Ga", 0.1667, 0.8333, 0.3425], ["Ga", 0.0, 0.0, 0.3425], ["Ga", 0.1667, 0.3333, 0.3425], ["Ga", 0.3333, 0.6667, 0.3425], ["Ga", 0.3333, 0.1667, 0.3425], ["Ga", 0.5, 0.5, 0.3425], ["Ga", 0.6667, 0.8333, 0.3425], ["Ga", 0.5, 0.0, 0.3425], ["Ga", 0.6667, 0.3333, 0.3425], ["Ga", 0.8333, 0.6667, 0.3425], ["Ga", 0.8333, 0.1667, 0.3425], ["N", 0.1667, 0.6667, 0.3301], ["N", 0.3333, 1.0, 0.3301], ["N", 0.1667, 0.1667, 0.3301], ["N", 0.3333, 0.5, 0.3301], ["N", 0.5, 0.8333, 0.3301], ["N", 0.5, 0.3333, 0.3301], ["N", 0.6667, 0.6667, 0.3301], ["N", 0.8333, 1.0, 0.3301], ["N", 0.6667, 0.1667, 0.3301], ["N", 0.8333, 0.5, 0.3301], ["N", 0.0, 0.8333, 0.3301], ["N", 1.0, 0.3333, 0.3301], ["H", 0.3333, 1.0, 0.3103], ["H", 0.1667, 0.1667, 0.3103], ["H", 0.3333, 0.5, 0.3103], ["H", 0.5, 0.8333, 0.3103], ["H", 0.6667, 0.6667, 0.3103], ["H", 0.6667, 0.1667, 0.3103], ["H", 0.8333, 0.5, 0.3103], ["H", 0.0, 0.8333, 0.3103], ["H", 1.0, 0.3333, 0.3103], ["Ga", 0.0037, 0.5051, 0.9998], ["Ga", 0.1667, 0.8304, 0.0009], ["Ga", 0.9907, 0.9907, 0.9957], ["Ga", 0.1604, 0.3258, 0.9998], ["Ga", 0.3397, 0.6708, 0.0082], ["Ga", 0.333, 0.166, 0.9999], ["Ga", 0.501, 0.4933, 0.0012], ["Ga", 0.6742, 0.8274, 0.9968], ["Ga", 0.5038, 0.9995, 0.0004], ["Ga", 0.6691, 0.3357, 0.9999], ["Ga", 0.8338, 0.6852, 0.9997], ["Ga", 0.8306, 0.1636, 0.9969], ["N", 0.1699, 0.6666, 0.0138], ["N", 0.3345, 0.999, 0.0115], ["N", 0.166, 0.1635, 0.0119], ["N", 0.3319, 0.4969, 0.0112], ["N", 0.5068, 0.8361, 0.0138], ["N", 0.5002, 0.3293, 0.0139], ["N", 0.658, 0.6601, 0.0134], ["N", 0.8321, 0.0004, 0.0114], ["N", 0.6683, 0.1692, 0.0118], ["N", 0.8358, 0.5095, 0.0104], ["N", 0.0078, 0.8384, 0.0131], ["N", 0.9974, 0.3347, 0.0114], ["Ga", 0.1649, 0.6667, 0.0515], ["Ga", 0.3336, 0.0003, 0.0498], ["Ga", 0.1658, 0.1646, 0.0495], ["Ga", 0.333, 0.497, 0.0508], ["Ga", 0.5042, 0.8365, 0.0512], ["Ga", 0.5, 0.3321, 0.0508], ["Ga", 0.6658, 0.667, 0.0505], ["Ga", 0.8337, 0.0003, 0.049], ["Ga", 0.668, 0.1674, 0.0497], ["Ga", 0.8331, 0.502, 0.0493], ["Ga", 0.0008, 0.8354, 0.0502], ["Ga", 0.9985, 0.3324, 0.0495], ["N", 0.0, 0.5, 0.0627], ["N", 0.1667, 0.8333, 0.0627], ["N", 0.0, 0.0, 0.0627], ["N", 0.1667, 0.3333, 0.0627], ["N", 0.3333, 0.6667, 0.0627], ["N", 0.3333, 0.1667, 0.0627], ["N", 0.5, 0.5, 0.0627], ["N", 0.6667, 0.8333, 0.0627], ["N", 0.5, 0.0, 0.0627], ["N", 0.6667, 0.3333, 0.0627], ["N", 0.8333, 0.6667, 0.0627], ["N", 0.8333, 0.1667, 0.0627], ["Ga", 0.0, 0.5, 0.1007], ["Ga", 0.1667, 0.8333, 0.1007], ["Ga", 0.0, 0.0, 0.1007], ["Ga", 0.1667, 0.3333, 0.1007], ["Ga", 0.3333, 0.6667, 0.1007], ["Ga", 0.3333, 0.1667, 0.1007], ["Ga", 0.5, 0.5, 0.1007], ["Ga", 0.6667, 0.8333, 0.1007], ["Ga", 0.5, 0.0, 0.1007], ["Ga", 0.6667, 0.3333, 0.1007], ["Ga", 0.8333, 0.6667, 0.1007], ["Ga", 0.8333, 0.1667, 0.1007], ["N", 0.1667, 0.6667, 0.1131], ["N", 0.3333, 1.0, 0.1131], ["N", 0.1667, 0.1667, 0.1131], ["N", 0.3333, 0.5, 0.1131], ["N", 0.5, 0.8333, 0.1131], ["N", 0.5, 0.3333, 0.1131], ["N", 0.6667, 0.6667, 0.1131], ["N", 0.8333, 1.0, 0.1131], ["N", 0.6667, 0.1667, 0.1131], ["N", 0.8333, 0.5, 0.1131], ["N", 0.0, 0.8333, 0.1131], ["N", 1.0, 0.3333, 0.1131], ["Ga", 0.1667, 0.6667, 0.151], ["Ga", 0.3333, 1.0, 0.151], ["Ga", 0.1667, 0.1667, 0.151], ["Ga", 0.3333, 0.5, 0.151], ["Ga", 0.5, 0.8333, 0.151], ["Ga", 0.5, 0.3333, 0.151], ["Ga", 0.6667, 0.6667, 0.151], ["Ga", 0.8333, 1.0, 0.151], ["Ga", 0.6667, 0.1667, 0.151], ["Ga", 0.8333, 0.5, 0.151], ["Ga", 0.0, 0.8333, 0.151], ["Ga", 1.0, 0.3333, 0.151], ["N", 0.0, 0.5, 0.1634], ["N", 0.1667, 0.8333, 0.1634], ["N", 0.0, 0.0, 0.1634], ["N", 0.1667, 0.3333, 0.1634], ["N", 0.3333, 0.6667, 0.1634], ["N", 0.3333, 0.1667, 0.1634], ["N", 0.5, 0.5, 0.1634], ["N", 0.6667, 0.8333, 0.1634], ["N", 0.5, 0.0, 0.1634], ["N", 0.6667, 0.3333, 0.1634], ["N", 0.8333, 0.6667, 0.1634], ["N", 0.8333, 0.1667, 0.1634], ["Ga", 0.0, 0.5, 0.2014], ["Ga", 0.1667, 0.8333, 0.2014], ["Ga", 0.0, 0.0, 0.2014], ["Ga", 0.1667, 0.3333, 0.2014], ["Ga", 0.3333, 0.6667, 0.2014], ["Ga", 0.3333, 0.1667, 0.2014], ["Ga", 0.5, 0.5, 0.2014], ["Ga", 0.6667, 0.8333, 0.2014], ["Ga", 0.5, 0.0, 0.2014], ["Ga", 0.6667, 0.3333, 0.2014], ["Ga", 0.8333, 0.6667, 0.2014], ["Ga", 0.8333, 0.1667, 0.2014], ["N", 0.1667, 0.6667, 0.2138], ["N", 0.3333, 1.0, 0.2138], ["N", 0.1667, 0.1667, 0.2138], ["N", 0.3333, 0.5, 0.2138], ["N", 0.5, 0.8333, 0.2138], ["N", 0.5, 0.3333, 0.2138], ["N", 0.6667, 0.6667, 0.2138], ["N", 0.8333, 1.0, 0.2138], ["N", 0.6667, 0.1667, 0.2138], ["N", 0.8333, 0.5, 0.2138], ["N", 0.0, 0.8333, 0.2138], ["N", 1.0, 0.3333, 0.2138], ["H", 0.3333, 1.0, 0.2335], ["H", 0.1667, 0.1667, 0.2335], ["H", 0.3333, 0.5, 0.2335], ["H", 0.5, 0.8333, 0.2335], ["H", 0.6667, 0.6667, 0.2335], ["H", 0.6667, 0.1667, 0.2335], ["H", 0.8333, 0.5, 0.2335], ["H", 0.0, 0.8333, 0.2335], ["H", 1.0, 0.3333, 0.2335], ["O", 0.4323, 0.4395, 0.5781], ["O", 0.5076, 0.7097, 0.657], ["O", 0.5684, 0.1696, 0.7596], ["O", 0.6624, 0.3432, 0.6693], ["O", 0.2973, 0.0583, 0.8368], ["B", 0.168, 0.5846, 0.593], ["O", 0.5318, 0.5718, 0.74], ["O", 0.322, 0.117, 0.5775], ["O", 0.0722, 0.6746, 0.9258], ["O", 0.9794, 0.5377, 0.7412], ["O", 0.8913, 0.367, 0.6738], ["B", 0.2122, 0.0083, 0.8592], ["O", 0.0396, 0.527, 0.58], ["O", 0.2559, 0.4907, 0.8929], ["B", 0.5691, 0.5165, 0.7621], ["O", 0.2752, 0.479, 0.7431], ["Ba", 0.6218, 0.5589, 0.6713], ["B", 0.391, 0.4874, 0.7505], ["B", 0.0876, 0.1995, 0.9503], ["O", 0.5852, 0.6995, 0.8685], ["B", 0.2276, 0.0224, 0.6523], ["O", 0.3654, 0.3593, 0.6889], ["O", 0.0916, 0.973, 0.7232], ["O", 0.0315, 0.5423, 0.9644], ["O", 0.7119, 0.0963, 0.7368], ["O", 0.2332, 0.6749, 0.8682], ["Ba", 0.3141, 0.9666, 0.9297], ["O", 0.9132, 0.6378, 0.8289], ["B", 0.6868, 0.7217, 0.8826], ["Ba", 0.3486, 0.8252, 0.6437], ["O", 0.7538, 0.8375, 0.6475], ["O", 0.1966, 0.8664, 0.5798], ["Ba", 0.8919, 0.3421, 0.9294], ["B", 0.0323, 0.6074, 0.7616], ["O", 0.1961, 0.3537, 0.8335], ["Ba", 0.06, 0.7313, 0.7014], ["Ba", 0.8279, 0.0645, 0.6135], ["O", 0.4669, 0.9931, 0.7273], ["O", 0.0773, 0.9794, 0.8561], ["B", 0.8484, 0.2898, 0.867], ["O", 0.4505, 0.9971, 0.581], ["O", 0.167, 0.5957, 0.6194], ["O", 0.6858, 0.3722, 0.5801], ["Ba", 0.3461, 0.9292, 0.7834], ["Ba", 0.1132, 0.1134, 0.8072], ["O", 0.4996, 0.4518, 0.9653], ["O", 0.9928, 0.2636, 0.6986], ["O", 0.9221, 0.2971, 0.7964], ["Ba", 0.1165, 0.531, 0.823], ["Ba", 0.8182, 0.946, 0.9358], ["B", 0.2449, 0.5851, 0.8811], ["B", 0.6276, 0.8351, 0.6504], ["B", 0.8756, 0.2535, 0.6883], ["B", 0.802, 0.4247, 0.6702], ["O", 0.7996, 0.1637, 0.8792], ["Ba", 0.006, 0.2951, 0.7486], ["O", 0.0028, 0.1657, 0.5671], ["O", 0.4921, 0.8079, 0.7695], ["O", 0.6007, 0.7584, 0.805], ["B", 0.4858, 0.7599, 0.7945], ["O", 0.4021, 0.3452, 0.644], ["O", 0.0505, 0.0721, 0.962], ["B", 0.3481, 0.2834, 0.6673], ["O", 0.4873, 0.9614, 0.9655], ["O", 0.7884, 0.7477, 0.8972], ["O", 0.4343, 0.8044, 0.9308], ["B", 0.4418, 0.1515, 0.831], ["O", 0.8303, 0.812, 0.9754], ["O", 0.0555, 0.2022, 0.9249], ["O", 0.2149, 0.0527, 0.7632], ["B", 0.5796, 0.0861, 0.7417], ["B", 0.5083, 0.3295, 0.9636], ["B", 0.3222, 0.992, 0.5811], ["O", 0.3725, 0.7235, 0.8105], ["O", 0.6894, 0.5487, 0.7716], ["B", 0.8827, 0.2234, 0.8192], ["O", 0.3862, 0.2003, 0.9642], ["Ba", 0.6186, 0.9474, 0.8432], ["O", 0.9357, 0.8297, 0.7993], ["O", 0.8709, 0.568, 0.6677], ["O", 0.49, 0.2901, 0.8307], ["Ba", 0.3756, 0.1724, 0.723], ["O", 0.0067, 0.0647, 0.757], ["O", 0.1443, 0.7963, 0.9656], ["O", 0.8232, 0.1505, 0.9621], ["O", 0.5736, 0.7955, 0.9645], ["O", 0.1582, 0.3264, 0.9639], ["O", 0.7168, 0.9188, 0.7108], ["Ba", 0.0096, 0.7146, 0.8796], ["Ba", 0.4336, 0.7446, 0.7176], ["Ba", 0.5587, 0.2352, 0.6247], ["O", 0.301, 0.0423, 0.6302], ["Ba", 0.1744, 0.4458, 0.6651], ["O", 0.6376, 0.3393, 0.9641], ["B", 0.1004, 0.0258, 0.7479], ["O", 0.7001, 0.5077, 0.6172], ["O", 0.6134, 0.9465, 0.6421], ["B", 0.0804, 0.671, 0.9517], ["Ba", 0.0671, 0.2048, 0.8729], ["O", 0.6984, 0.8672, 0.5792], ["O", 0.2947, 0.6301, 0.5802], ["Ba", 0.5494, 0.6517, 0.6052], ["O", 0.2409, 0.6918, 0.6848], ["B", 0.9246, 0.7333, 0.8137], ["B", 0.7236, 0.0419, 0.7126], ["Ba", 0.3616, 0.543, 0.9388], ["Ba", 0.2261, 0.2415, 0.6063], ["O", 0.0436, 0.1889, 0.6401], ["B", 0.7246, 0.5004, 0.5916], ["O", 0.2568, 0.9806, 0.8818], ["O", 0.4275, 0.4235, 0.7712], ["Ba", 0.6966, 0.3412, 0.7978], ["O", 0.8751, 0.0991, 0.8245], ["O", 0.8461, 0.2935, 0.8388], ["O", 0.2711, 0.1343, 0.6706], ["O", 0.8015, 0.6292, 0.5792], ["O", 0.9182, 0.4159, 0.8791], ["O", 0.0932, 0.6758, 0.7816], ["B", 0.499, 0.8557, 0.9537], ["Ba", 0.967, 0.0222, 0.6801], ["Ba", 0.9812, 0.6946, 0.6217], ["Ba", 0.453, 0.5047, 0.8277], ["Ba", 0.7562, 0.8453, 0.7639], ["O", 0.7492, 0.1331, 0.6915], ["O", 0.5146, 0.0903, 0.8217], ["O", 0.1162, 0.8967, 0.6592]]}, "definitions": "The barrier for holes is the channel's valence edge less the insulator's, and that for electrons is the insulator's conduction edge less the channel's. By our own rule, the glass's valence edge passes over one filled level for every 20 anions, which in oxides usually puts it 0.2 to 0.7 eV under the highest, and with nitrogen can put it further. Its conduction edge passes over up to as many empty levels that are spread over fewer than ten atoms.", "run_times": ["r²SCAN and HSE06 on the channel's crystal (4 atoms): 11 s on 16 vCPUs (Intel Xeon).", "melt, quench and vibrations of the glass with PET-MAD, 6 runs (108 atoms): 2,261 to 2,433 s each on 4 vCPUs (AMD EPYC).", "r²SCAN relaxation of the glass in the DFT code, 6 runs (108 atoms): 517 to 604 s each on 16 vCPUs (AMD EPYC).", "levels of the glass in the DFT code, once with HSE06 and twice with dielectric-dependent PBE0, 6 runs (108 atoms): 249 to 600 s each on 16 vCPUs (AMD EPYC, Intel Xeon).", "melt and quench of the insulator on the channel with PET-MAD, 10 runs (294 atoms): 1,033 to 1,606 s each on 16 vCPUs (AMD EPYC).", "r²SCAN relaxation of the stack in the DFT code, 10 runs (384 atoms): 572 to 1,933 s each on 16 vCPUs (AMD EPYC, Intel Xeon)."]}